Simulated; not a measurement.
{"formula": "SrYMg6", "space_group": "Amm2", "property": "relaxed structure and formation energy", "method": {"name": "r²SCAN", "program": "dft", "known_error": "On alloys and other crystals with few anions or none in our tests, it missed measured formation enthalpies by 0.05 eV per atom and volumes by 1.5% on average. Its competing phases and elements may have used any of our builds. Put on one zero, their energies agreed within 0.13 meV per atom in nine of ten, but about one magnetic run in fifty ended in another state."}, "notes": ["A learned potential took the relaxation's first steps, and DFT finished it. No distortion of lower symmetry was looked for, except any that an order of spins or orbitals brings, so the crystal may be unstable against one.", "The hull is built from a list of measured and predicted phases of these elements, in the same method. Most of those were relaxed by a learned potential and then loosely by DFT, which in a few left the potential's cell as it was.", "In our tests the cohesive energies of 22 transition metals missed by 0.4 eV per atom on average, and a compound carries its elements' errors in proportion.", "The states at the Fermi level are averaged over about 0.1 eV.", "A label such as Mg1 counts that element's sites, in the structure's order.", "The formation energy is relative to fcc Sr (ferromagnetic in r²SCAN, unlike the real metal; the moments lower that metal by about 8 meV per Sr atom), hcp Y (ferromagnetic in r²SCAN, unlike the real metal; the moments lower that metal by about 40 meV per Y atom) and hcp Mg.", "The relaxed crystal is itself among the listed phases, one from the Materials Project."], "caution": "Some of these results are doubtful; see the notes after them.", "structure": {"cell": {"a": 5.251, "b": 7.052, "c": 11.745}, "sites": [["Sr", "2a", 0, 0, 0], ["Y", "2b", 0.5, 0, 0.3121], ["Mg", "2a", 0, 0, 0.4879], ["Mg", "2b", 0.5, 0, 0.8118], ["Mg", "4d", 0, 0.2325, 0.7417], ["Mg", "4e", 0.5, 0.2212, 0.5727]], "relaxed_in": "r²SCAN", "before_relaxation": {"source": "a calculated one from the Materials Project", "space_group": "Amm2", "cell": {"a": 5.26, "b": 7.093, "c": 11.688}, "sites": [["Sr", "2a", 0, 0, 0], ["Y", "2b", 0.5, 0, 0.3058], ["Mg", "2a", 0, 0, 0.485], ["Mg", "2b", 0.5, 0, 0.8077], ["Mg", "4d", 0, 0.2311, 0.7422], ["Mg", "4e", 0.5, 0.222, 0.566]]}}, "values": {"formation_energy_eV_per_atom": -0.028, "energy_above_hull_meV_per_atom": 67, "cohesive_energy_eV_per_atom": 2.05, "band_gap_eV": 0.0, "states_at_fermi_level_per_eV_per_atom": 0.72, "unenhanced_sommerfeld_coefficient_mJ_per_K2_per_mol_of_atoms": 1.69, "density_g_per_cm3": 2.46, "volume_Å3_per_atom": 27.19, "magnetic_order": "none", "dimensions_of_bonding": 3, "is_polar": true, "nearest_neighbours_Å": {"Mg–Mg": 3.12, "Y–Mg": 3.34, "Sr–Mg": 3.39}, "neighbours": {"Sr": "12 Mg at 3.39 to 3.53 Å [anticuboctahedron]", "Y": "12 Mg at 3.34 to 3.53 Å [anticuboctahedron]", "Mg1": "8 Mg (4 at 3.21, 2 at 3.40 and 2 at 3.45 Å), 2 Y at 3.34 Å and 2 Sr at 3.53 Å [anticuboctahedron]", "Mg2": "8 Mg (4 at 3.20, 2 at 3.21 and 2 at 3.64 Å), 2 Sr at 3.43 Å and 2 Y at 3.53 Å [anticuboctahedron]", "Mg3": "7 Mg at 3.20 to 3.45 Å, 2 Y at 3.34 Å and 2 Sr at 3.41 and 3.45 Å", "Mg4": "7 Mg at 3.12 to 3.64 Å, 2 Sr at 3.39 Å and 2 Y at 3.43 and 3.44 Å"}, "lowest_mixture_of_other_formulas": [{"formula": "Y2Mg7", "space_group": "Cmcm", "share_of_atoms": 0.562, "formation_energy_eV_per_atom": -0.092, "structure_is_by_analogy": true}, {"formula": "SrMg2", "space_group": "P6_3/mmc", "share_of_atoms": 0.273, "formation_energy_eV_per_atom": -0.111, "structure_is_from": "the Materials Project"}, {"formula": "Sr6Mg23", "space_group": "Fm-3m", "share_of_atoms": 0.165, "formation_energy_eV_per_atom": -0.082, "structure_is_from": "the Materials Project"}], "energy_above_that_mixture_meV_per_atom": 67}, "notes_on_the_results": {"notes": ["Learned potentials relaxed some other structures of this formula and put them higher, and DFT didn't calculate them, so one may still be lower. The nearest is in space group P4/mmm, and is estimated to lie about 30 meV per atom higher.", "No moments survive from a start with parallel spins."]}, "run_times": {"relaxation_and_ground_state": ["The learned potential PET-MAD, first guess at the structure, which DFT may not use (8 atoms): 8 s on 4 vCPUs (AMD EPYC).", "r²SCAN single point, 3 runs (8 atoms): from 9 s (175 k-points, light settings) to 20 s (48 k-points, spin-polarised) on 4 vCPUs (AMD EPYC), summing to 48 s.", "r²SCAN relaxation, 3 runs (8 atoms): from 12 s (192 k-points, 5 steps) to 20 s (420 k-points, 8 steps) on 16 vCPUs (AMD EPYC), summing to 49 s.", "r²SCAN single point with band energies (8 atoms, 240 k-points, bands at 176 k-points): 13 s on 16 vCPUs (AMD EPYC).", "Together these used 20 vCPU-minutes."]}}